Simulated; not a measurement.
{"material": "amorphous Hf₅₁Ti₄₉ oxide", "nominal_atomic_percent": {"Hf": 17.0, "O": 66.67, "Ti": 16.33}, "how_its_cells_were_made": "The learned potential PET-MAD-S 1.6 cooled 6 melts of about 100 atoms (starting temperature 3700 to 4200 K) at 81 to 280 K/ps, with its pressure corrected to DFT's, to 45% of their starting temperature, and then to 300 K in a few ps. VASP, in r²SCAN+rVV10 without spin, then relaxed each glass's atoms and volume at 0 K. Springs kept the hot anions from pairing. So fast a quench leaves more disorder than a real glass has, and the composition may really crystallise or unmix.", "cell": "Number 2 of 6. One cell's values scatter about the glass's.", "atoms_in_the_cell": {"Hf": 17, "O": 66, "Ti": 16}, "structure": {"method": "A learned potential's quench, last relaxed in r²SCAN+rVV10 by our DFT code.", "cubic_cell_side_angstrom": 10.39, "positions_angstrom": {"Hf": [[0.79, 6.16, 10.37], [6.02, 3.69, 9.4], [4.37, 0.1, 4.86], [6.06, 8.46, 7.34], [6.81, 1.18, 2.71], [9.09, 3.19, 4.5], [3.27, 7.44, 3.98], [5.67, 5.15, 6.16], [8.4, 8.42, 1.65], [3.81, 6.01, 0.48], [4.18, 3.91, 3.6], [8.92, 3.58, 0.81], [2.98, 7.75, 7.72], [1.64, 3.04, 9.03], [3.11, 0.75, 1.61], [7.82, 0.68, 9.76], [4.13, 0.84, 8.89]], "O": [[5.7, 1.7, 9.77], [6.1, 4.83, 4.19], [9.44, 7.81, 5.24], [6.2, 1.26, 4.84], [4.86, 0.32, 2.79], [9.74, 10.01, 6.41], [0.09, 4.89, 1.64], [6.78, 0.17, 7.92], [1.37, 9.09, 7.69], [4.73, 5.26, 2.13], [1.61, 6.88, 6.39], [2.15, 6.76, 1.68], [5.98, 9.21, 5.52], [8.09, 2.8, 9.23], [2.63, 1.51, 10.12], [9.71, 0.67, 8.76], [7.55, 6.76, 3.0], [2.23, 4.47, 0.32], [2.12, 4.73, 3.26], [4.81, 6.8, 7.26], [6.26, 3.22, 7.34], [1.95, 3.94, 6.06], [6.72, 9.88, 0.94], [5.09, 8.02, 3.23], [5.07, 7.55, 0.52], [10.14, 7.47, 9.19], [1.25, 9.24, 0.24], [0.11, 2.74, 2.92], [4.16, 10.05, 0.25], [6.98, 4.39, 0.67], [4.63, 4.99, 9.46], [3.12, 2.69, 2.2], [6.93, 6.86, 5.75], [10.11, 5.19, 4.6], [7.73, 7.98, 8.15], [9.45, 5.74, 7.2], [1.22, 7.55, 3.85], [3.36, 8.77, 5.45], [7.36, 9.38, 3.25], [7.91, 4.4, 5.77], [4.52, 1.0, 6.75], [8.06, 1.71, 1.13], [2.57, 7.05, 9.51], [8.27, 4.02, 2.79], [4.06, 5.89, 4.87], [8.96, 9.47, 10.38], [5.76, 2.87, 2.69], [7.18, 5.2, 8.31], [1.11, 10.01, 4.59], [2.96, 9.13, 2.48], [3.13, 1.64, 4.66], [9.45, 5.06, 9.78], [10.19, 7.33, 1.6], [8.55, 1.38, 3.75], [4.32, 9.22, 8.18], [1.46, 5.07, 8.48], [9.84, 9.53, 2.67], [1.65, 1.54, 7.44], [8.38, 2.1, 6.52], [0.18, 1.96, 5.19], [4.47, 3.58, 5.63], [0.37, 2.74, 0.25], [3.59, 2.84, 8.22], [10.26, 3.3, 7.67], [1.24, 0.64, 2.14], [7.73, 7.04, 0.33]], "Ti": [[1.43, 3.37, 1.77], [6.54, 1.51, 6.61], [5.12, 9.04, 1.42], [0.93, 5.2, 6.79], [0.13, 9.32, 9.24], [0.75, 5.9, 3.07], [8.75, 6.23, 5.59], [10.22, 1.3, 6.95], [8.34, 6.59, 9.15], [6.66, 8.03, 4.16], [3.08, 2.5, 6.33], [1.11, 8.79, 2.07], [8.46, 3.85, 7.64], [0.05, 0.79, 3.56], [6.71, 5.03, 2.5], [0.57, 8.8, 5.8]]}}, "density": {"method": "The volume that VASP's r²SCAN+rVV10 gave after the learned potential's quench.", "known_error": "It was 4% from the measured density (root mean square) in 45 oxide glasses and dense films.", "g_per_cm3": 7.19}, "thermal_conductivity": {"method": "Calculated by the harmonic theory of Allen and Feldman, in r²SCAN+rVV10 without spin, by our plane-wave PAW DFT code. That relaxed the cell's atoms again at its volume, to 0.003 eV/Å, and found its force constants by perturbation theory, at 500 eV and Γ. They were interpolated to 4×4×4 wavevectors, with the long-ranged forces of the Born charges. A mode's diffusivity sums its couplings to the others by the heat flux, and we gave that sum's delta function a Gaussian's standard deviation of 1.2 meV, which is four spacings of the lower half of the modes. The modes have Bose–Einstein statistics, and the structure is frozen at every temperature. Anharmonicity, the long free paths of sound waves, any electrons' heat and a film's interfaces are left out.", "known_error": "It usually reads low, and it failed its check on films. For about 55 bulk oxide glasses at room temperature, it gave a median 0.8 of the measured value, and 0.65 to 1.1 for eight in ten. About a quarter of those were measured as diffusivities, which we multiplied by our own heat capacities. For 19 oxide and nitride films the median was 0.8 too, but that range was 0.5 to 1.6, and it predicted the changes between one laboratory's films no better than assuming none. In–Zn and In–Ga–Zn oxides read 0.45 to 0.75, and no oxide of Hf or Zr could be checked. Other temperatures are nearly unchecked, and the cold values can be much lower still, as Si₃N₄'s was at 100 K.", "cautions": ["Some of these results are doubtful; see the notes after them."], "at_300_k_w_per_m_k": 0.954, "along_x_y_and_z_at_300_k_w_per_m_k": [0.914, 1.03, 0.915], "by_temperature_w_per_m_k": {"100 K": 0.424, "150 K": 0.614, "200 K": 0.763, "250 K": 0.874, "300 K": 0.954, "400 K": 1.06, "500 K": 1.11, "600 K": 1.15}, "notes_on_the_results": {"cautions": ["In this cell, some interpolated modes away from Γ are imaginary, and are left out."]}}, "dielectric_response": {"method": "Perturbation theory in r²SCAN+rVV10 by our DFT code, on a shifted 2×2×2 mesh, with the ions' part from the harmonic modes at Γ. One soft mode can dominate that part in a cell.", "known_error": "These weren't themselves checked against measurements. In 356 oxide cells both constants were a median 2% above those of a method in VASP, whose static constant erred by about 25% against measured oxides. That one was 1.6 to 1.8 times too high for five of nine films with much La or Zr, and only 0.4 to 0.6 of the four highest measured constants, those of Nb₂O₅, SrTa₂O₆, LaLuO₃ and a bismuth borate.", "electronic_dielectric_constant": 5.18, "static_dielectric_constant": 31.9, "mean_born_charges_e": {"Hf": 5.31, "O": -2.59, "Ti": 5.06}}, "notes_on_the_results": {"remarks": ["1 of the 6 melts showed Bragg peaks at first, and ended amorphous only when cooled again, faster."]}, "run_times": ["r²SCAN+rVV10 relaxation, perturbation theory with a field and Allen–Feldman sums in our DFT code (99 atoms): 716 s on 16 vCPUs (AMD EPYC)."]}